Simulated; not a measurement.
{"material": "ScGa on c-BN(001)", "family": "contacts to nitride semiconductors", "design": {"semiconductor": "c-BN", "face": "(001)", "contact": "ScGa"}, "name": "ScGa on c-BN(001)", "semiconductor": "c-BN", "semiconductor_face": "(001)", "contact": "ScGa", "contact_structure": "relaxed from COD 2310243", "contact_space_group": "Cmcm", "spin": "none, so any magnetic order is left out", "terminating_element": null, "segregated_element": null, "method": "Periodic cells of alternating semiconductor and contact, each with two interfaces and its own orientation of the contact, which takes the strain. The learned potential PET-MAD chose each cell's endings and arrangement. Our DFT code then relaxed all but the semiconductor's middle in r²SCAN (PAW, 480 eV). A barrier joins r²SCAN's Fermi level to the bulk's HSE06 band edges through the electrostatic potential in that middle, with spin–orbit coupling in the valence edge. It and the interface energy are means of the cell's two interfaces. The interface energy is against the bulk semiconductor and the strained contact, whose strain energy is the learned potential's, at the chemical potentials given, which are in the middle of any range that is left free, and against the pure element for any added atoms. That with no reservoir has each cell at the potentials that favour it least, of those that the two crystals allow. A relaxation has settled once its forces are under 0.12 eV/Å and the next step promises under 0.03 eV, or once they are under 0.35 eV/Å and two steps have gained under 0.03 eV.", "check_against_measurements": {"summary": "This method failed its comparison with measurements on such contacts. Against published electron barriers of 13 contacts on GaN and AlN, it was 1.16 eV off (root mean square), though studies of n-type and p-type layers differ by more than that among themselves. Within one study, the difference between two contacts was 1.00 eV off, which is worse than the 0.42 eV of predicting none. AlGaN₂, BN, most compounds and interface energies are unchecked. That comparison came before the search was made to favour stoichiometric faces, and a rerun of most of its cases was still worse than predicting none. The calculated gaps of GaN and AlN are 3.15 and 5.61 eV, against a measured 3.43 (Liu et al., MRS Proceedings) and 6.02 (Physical Review B 82, 075208, 2010). So these values are this method's, and aren't known to be a real contact's.", "properties": {}}, "notes": ["every interface is clean and at 0 K; the search lets the outer 3 to 4 Å of each crystal mix, which for a reactive metal can take up most or all of the contact, as that may be only 11 Å thick", "the search is short and can miss the lowest arrangement, and the barriers have no image lowering or band bending", "the k-mesh is shifted to leave out the zone's centre, so states at a band's very edge aren't sampled; a negative barrier means that the Fermi level lies in the band, and its size is rough", "VASP supplied the band edges' small steps from the k-mesh to the true extrema, and the spin–orbit shift", "in choosing the cells, any more or less N than a stoichiometric face has was priced at whichever end of the semiconductor's range of chemical potentials favours it least"], "caution": "Some of these results are doubtful; see the notes after them.", "electron_barrier_eV": 3.29, "hole_barrier_eV": 2.49, "hse06_band_gap_eV": 5.78, "interface_energy_J_per_m2": 1.46, "interface_energy_with_no_reservoir_J_per_m2": 3.12, "values_are": "means over the cells", "cells_without_a_result": 0, "barrier_standard_error_eV": 0.19, "barrier_standard_error_is": "from the difference between a cell's two interfaces", "chemical_potentials_against_the_elements_eV": {"B": -1.32, "N": -1.32, "Sc": -0.7, "Ga": -0.7}, "cells": [{"contact_face": "(110)", "contact_strains_percent": [-0.9, -6.7], "area_angstrom2": 39.2, "formula": "B53Ga12N57Sc16", "electron_barrier_eV": 3.43, "hole_barrier_eV": 2.36, "interface_energy_J_per_m2": 1.23, "k_mesh": [6, 4, 1], "largest_force_eV_per_angstrom": 0.327, "relaxation_settled": true, "thickest_mixed_layer_angstrom": 0.4, "contact_atoms": 28, "contact_atoms_over_3.6_angstrom_from_the_semiconductors": 16, "structure_from_the_learned_potential": {"lattice_angstrom": [[5.11, 0.0, 0.0], [0.0, 7.665, 0.0], [2.393, 2.456, 30.75]], "species": ["Ga", "Ga", "Ga", "Ga", "Sc", "Sc", "Sc", "N", "Sc", "N", "N", "N", "B", "B", "B", "B", "B", "N", "N", "N", "N", "N", "N", "B", "B", "B", "B", "B", "B", "N", "N", "N", "N", "N", "N", "B", "B", "B", "B", "B", "B", "N", "N", "N", "N", "N", "N", "B", "B", "B", "B", "B", "B", "N", "N", "N", "N", "N", "N", "B", "B", "B", "B", "B", "B", "N", "N", "N", "N", "N", "N", "B", "B", "B", "B", "B", "B", "N", "N", "N", "N", "N", "N", "B", "B", "B", "B", "B", "B", "N", "N", "N", "N", "N", "N", "B", "B", "B", "B", "B", "B", "N", "N", "N", "N", "N", "N", "B", "B", "B", "B", "B", "B", "N", "N", "N", "N", "N", "Sc", "Sc", "Sc", "Sc", "Ga", "Ga", "Ga", "Ga", "Sc", "Sc", "Sc", "Sc", "Ga", "Ga", "Ga", "Ga", "Sc", "Sc", "Sc", "Sc"], "cartesian_positions_angstrom": [[1.341, 2.56, -11.661], [1.433, 6.412, -11.623], [5.006, 4.46, -11.29], [4.92, 0.701, -11.162], [2.459, 0.838, -9.736], [2.568, 4.321, -9.699], [0.025, 6.347, -9.234], [2.895, 2.485, -8.513], [5.069, 2.847, -8.23], [1.251, 4.909, -8.131], [1.272, 0.091, -8.127], [3.852, 5.021, -8.123], [2.553, 5.042, -7.285], [-0.0, 5.062, -7.206], [2.364, 7.666, -7.143], [2.648, 2.53, -7.134], [0.206, 0.058, -7.101], [2.556, 6.372, -6.357], [5.108, 6.405, -6.347], [5.094, 1.275, -6.344], [2.56, 1.272, -6.316], [2.558, 3.793, -6.306], [5.099, 3.88, -6.275], [3.831, 6.391, -5.424], [1.256, 3.82, -5.413], [3.867, 1.277, -5.415], [1.246, 1.3, -5.405], [1.28, 6.377, -5.399], [3.856, 3.826, -5.399], [1.276, 0.001, -4.523], [3.837, 7.662, -4.521], [3.827, 5.113, -4.516], [1.282, 5.108, -4.514], [1.27, 2.552, -4.509], [3.837, 2.552, -4.51], [2.561, 0.002, -3.61], [2.557, 2.555, -3.606], [2.556, 5.111, -3.605], [5.109, 0.0, -3.603], [5.107, 2.553, -3.6], [5.109, 5.11, -3.606], [2.555, 1.278, -2.71], [2.555, 3.832, -2.71], [2.555, 6.387, -2.71], [5.11, 1.278, -2.71], [5.11, 3.832, -2.71], [5.11, 6.387, -2.71], [3.832, 6.387, -1.807], [3.832, 1.278, -1.807], [3.832, 3.832, -1.807], [1.278, 6.387, -1.807], [1.278, 1.278, -1.807], [1.278, 3.832, -1.807], [3.832, 7.665, -0.903], [3.832, 2.555, -0.903], [3.832, 5.11, -0.903], [1.278, 7.665, -0.903], [1.278, 2.555, -0.903], [1.278, 5.11, -0.903], [0.0, 5.11, 0.0], [0.0, 0.0, 0.0], [0.0, 2.555, 0.0], [2.555, 5.11, 0.0], [2.555, 0.0, 0.0], [2.555, 2.555, 0.0], [0.0, 6.387, 0.903], [0.0, 1.278, 0.903], [0.0, 3.832, 0.903], [2.555, 6.387, 0.903], [2.555, 1.278, 0.903], [2.555, 3.832, 0.903], [1.278, 3.832, 1.807], [1.278, 6.387, 1.807], [1.278, 1.278, 1.807], [3.832, 3.832, 1.807], [3.832, 6.387, 1.807], [3.832, 1.278, 1.807], [1.278, 5.11, 2.71], [1.278, 7.665, 2.71], [1.278, 2.555, 2.71], [3.832, 5.11, 2.71], [3.832, 7.665, 2.71], [3.832, 2.555, 2.71], [2.552, 2.553, 3.589], [2.557, 5.11, 3.601], [2.557, -0.009, 3.602], [0.004, 2.554, 3.598], [-0.001, 5.108, 3.604], [-0.001, 0.003, 3.596], [2.55, 3.826, 4.505], [-0.005, 6.396, 4.512], [5.115, 1.275, 4.508], [5.112, 3.823, 4.51], [2.553, 1.274, 4.505], [2.553, 6.387, 4.523], [3.822, 3.808, 5.383], [3.826, 1.288, 5.382], [1.285, 3.806, 5.396], [1.288, 1.294, 5.397], [3.838, 6.38, 5.407], [1.269, 6.391, 5.412], [3.84, 5.107, 6.297], [3.822, 2.534, 6.309], [1.273, 2.544, 6.313], [1.275, 5.118, 6.322], [3.847, 0.0, 6.334], [1.278, 7.651, 6.352], [-0.001, 4.83, 7.042], [0.002, 0.307, 7.071], [5.076, 2.556, 7.225], [2.571, 2.533, 7.288], [2.556, 5.088, 7.296], [2.62, 0.0, 7.326], [5.074, 3.876, 8.084], [2.575, 3.812, 8.109], [2.65, 6.355, 8.154], [5.108, 1.245, 8.17], [2.543, 1.265, 8.195], [1.24, 7.358, 9.302], [1.233, 2.84, 9.33], [3.686, 4.911, 9.522], [3.763, 1.206, 9.957], [1.21, 5.043, 11.229], [1.233, 1.19, 11.529], [4.73, 6.887, 11.648], [4.728, 3.164, 11.702], [2.299, 3.182, 13.03], [2.32, 6.892, 13.052], [4.942, 5.033, 13.908], [4.905, 1.204, 13.895], [2.481, 5.022, 15.198], [2.464, 1.21, 15.188], [0.942, 3.108, 15.676], [0.956, 6.958, 15.652], [3.596, 3.09, 16.969], [3.618, 6.974, 16.916], [1.1, 5.042, 17.779], [1.146, 1.201, 17.868]]}, "structure_relaxed_in_r2scan": {"lattice_angstrom": [[5.11, 0.0, 0.0], [0.0, 7.665, 0.0], [2.333, 2.455, 30.786]], "species": ["Ga", "Ga", "Ga", "Ga", "Sc", "Sc", "Sc", "N", "Sc", "N", "N", "N", "B", "B", "B", "B", "B", "N", "N", "N", "N", "N", "N", "B", "B", "B", "B", "B", "B", "N", "N", "N", "N", "N", "N", "B", "B", "B", "B", "B", "B", "N", "N", "N", "N", "N", "N", "B", "B", "B", "B", "B", "B", "N", "N", "N", "N", "N", "N", "B", "B", "B", "B", "B", "B", "N", "N", "N", "N", "N", "N", "B", "B", "B", "B", "B", "B", "N", "N", "N", "N", "N", "N", "B", "B", "B", "B", "B", "B", "N", "N", "N", "N", "N", "N", "B", "B", "B", "B", "B", "B", "N", "N", "N", "N", "N", "N", "B", "B", "B", "B", "B", "B", "N", "N", "N", "N", "N", "Sc", "Sc", "Sc", "Sc", "Ga", "Ga", "Ga", "Ga", "Sc", "Sc", "Sc", "Sc", "Ga", "Ga", "Ga", "Ga", "Sc", "Sc", "Sc", "Sc"], "cartesian_positions_angstrom": [[1.436, 2.552, -11.681], [1.518, 6.395, -11.653], [5.066, 4.468, -11.306], [5.041, 0.657, -11.202], [2.537, 0.807, -9.67], [2.62, 4.308, -9.622], [0.057, 6.367, -9.222], [2.998, 2.48, -8.483], [5.126, 2.692, -8.109], [1.268, 4.924, -8.131], [1.29, 0.128, -8.138], [3.855, 5.081, -8.129], [2.564, 5.077, -7.275], [0.002, 5.064, -7.208], [2.432, 7.668, -7.165], [2.695, 2.534, -7.107], [0.135, 0.053, -7.137], [2.557, 6.385, -6.348], [5.114, 6.403, -6.338], [5.108, 1.266, -6.323], [2.562, 1.272, -6.307], [2.557, 3.802, -6.313], [5.097, 3.87, -6.286], [3.835, 6.395, -5.429], [1.254, 3.824, -5.426], [3.867, 1.283, -5.41], [1.254, 1.295, -5.399], [1.281, 6.375, -5.415], [3.853, 3.821, -5.407], [1.281, -0.007, -4.517], [3.834, 7.668, -4.511], [3.83, 5.117, -4.519], [1.282, 5.107, -4.51], [1.274, 2.559, -4.507], [3.839, 2.549, -4.498], [2.554, -0.0, -3.61], [2.555, 2.553, -3.608], [2.558, 5.114, -3.614], [5.116, -0.004, -3.609], [5.113, 2.554, -3.604], [5.108, 5.113, -3.613], [2.555, 1.278, -2.71], [2.555, 3.832, -2.71], [2.555, 6.387, -2.71], [5.11, 1.278, -2.71], [5.11, 3.832, -2.71], [5.11, 6.387, -2.71], [3.832, 6.387, -1.807], [3.832, 1.278, -1.807], [3.832, 3.832, -1.807], [1.278, 6.387, -1.807], [1.278, 1.278, -1.807], [1.278, 3.832, -1.807], [3.832, 7.665, -0.903], [3.832, 2.555, -0.903], [3.832, 5.11, -0.903], [1.278, 7.665, -0.903], [1.278, 2.555, -0.903], [1.278, 5.11, -0.903], [0.0, 5.11, 0.0], [0.0, 0.0, 0.0], [0.0, 2.555, 0.0], [2.555, 5.11, 0.0], [2.555, 0.0, 0.0], [2.555, 2.555, 0.0], [0.0, 6.387, 0.903], [0.0, 1.278, 0.903], [0.0, 3.832, 0.903], [2.555, 6.387, 0.903], [2.555, 1.278, 0.903], [2.555, 3.832, 0.903], [1.278, 3.832, 1.807], [1.278, 6.387, 1.807], [1.278, 1.278, 1.807], [3.832, 3.832, 1.807], [3.832, 6.387, 1.807], [3.832, 1.278, 1.807], [1.278, 5.11, 2.71], [1.278, 7.665, 2.71], [1.278, 2.555, 2.71], [3.832, 5.11, 2.71], [3.832, 7.665, 2.71], [3.832, 2.555, 2.71], [2.552, 2.55, 3.611], [2.555, 5.113, 3.616], [2.556, -0.001, 3.611], [0.003, 2.556, 3.611], [-0.001, 5.106, 3.61], [-0.001, -0.005, 3.613], [2.551, 3.829, 4.512], [0.004, 6.382, 4.51], [5.114, 1.276, 4.509], [5.106, 3.828, 4.517], [2.556, 1.272, 4.514], [2.547, 6.395, 4.521], [3.821, 3.818, 5.412], [3.83, 1.279, 5.407], [1.28, 3.813, 5.414], [1.284, 1.291, 5.424], [3.839, 6.387, 5.413], [1.269, 6.389, 5.43], [3.826, 5.118, 6.303], [3.831, 2.536, 6.313], [1.272, 2.554, 6.326], [1.263, 5.113, 6.324], [3.849, 0.0, 6.331], [1.286, 7.656, 6.342], [-0.007, 4.951, 7.114], [-0.008, 0.168, 7.139], [5.072, 2.553, 7.236], [2.58, 2.531, 7.269], [2.531, 5.092, 7.274], [2.615, -0.017, 7.29], [5.073, 3.89, 8.099], [2.566, 3.813, 8.11], [2.62, 6.351, 8.146], [5.109, 1.25, 8.167], [2.535, 1.25, 8.178], [1.195, 7.314, 9.222], [1.236, 2.871, 9.291], [3.739, 4.965, 9.424], [3.766, 1.177, 9.829], [1.253, 5.02, 11.269], [1.225, 1.168, 11.505], [4.762, 6.877, 11.694], [4.758, 3.138, 11.735], [2.329, 3.136, 13.069], [2.335, 6.89, 13.071], [4.961, 5.028, 13.938], [4.941, 1.173, 13.954], [2.514, 5.01, 15.19], [2.5, 1.188, 15.189], [0.969, 3.105, 15.702], [0.984, 6.929, 15.704], [3.637, 3.072, 16.961], [3.643, 6.955, 16.928], [1.152, 5.008, 17.812], [1.166, 1.196, 17.838]]}}, {"contact_face": "(010)", "contact_strains_percent": [4.4, -0.2], "area_angstrom2": 32.6, "formula": "B48Ga8N51Sc12", "electron_barrier_eV": 3.15, "hole_barrier_eV": 2.63, "interface_energy_J_per_m2": 1.68, "rough_electron_barriers_at_the_semiconductors_upper_and_lower_faces_from_the_field_in_its_middle_eV": [2.77, 3.54], "k_mesh": [6, 6, 1], "largest_force_eV_per_angstrom": 0.243, "relaxation_settled": true, "thickest_mixed_layer_angstrom": 0.5, "contact_atoms": 20, "contact_atoms_over_3.6_angstrom_from_the_semiconductors": 8, "structure_from_the_learned_potential": {"lattice_angstrom": [[2.555, 5.11, 0.0], [-5.11, 2.555, 0.0], [-2.595, 0.749, 30.744]], "species": ["Ga", "Ga", "Sc", "Sc", "Sc", "N", "N", "N", "Sc", "B", "B", "B", "B", "N", "N", "N", "N", "N", "B", "B", "B", "B", "B", "N", "N", "N", "N", "N", "B", "B", "B", "B", "B", "N", "N", "N", "N", "N", "B", "B", "B", "B", "B", "N", "N", "N", "N", "N", "B", "B", "B", "B", "B", "N", "N", "N", "N", "N", "B", "B", "B", "B", "B", "N", "N", "N", "N", "N", "B", "B", "B", "B", "B", "N", "N", "N", "N", "N", "B", "B", "B", "B", "B", "N", "N", "N", "N", "N", "B", "B", "B", "B", "B", "N", "N", "N", "N", "N", "B", "B", "B", "B", "Sc", "N", "N", "N", "Sc", "Sc", "Sc", "Ga", "Ga", "Ga", "Ga", "Sc", "Sc", "Sc", "Sc", "Ga", "Ga"], "cartesian_positions_angstrom": [[-0.291, 5.465, -13.248], [-3.954, 4.108, -13.103], [-2.97, 6.928, -11.98], [-1.369, 2.645, -11.962], [-0.322, 5.272, -10.648], [-0.944, 1.18, -10.499], [1.07, 3.613, -10.325], [-1.879, 3.852, -10.291], [-3.977, 4.017, -9.997], [-1.525, 1.287, -9.078], [-1.47, 3.811, -8.953], [1.254, 3.811, -8.948], [-0.914, 6.458, -8.809], [-1.283, 2.56, -8.157], [1.284, 5.115, -8.163], [-1.265, 5.095, -8.14], [-3.823, 2.54, -8.097], [1.294, 2.622, -8.091], [-5.08, 2.559, -7.23], [0.022, 2.556, -7.218], [-2.578, 5.127, -7.2], [-2.56, 2.572, -7.191], [0.026, 5.088, -7.182], [0.006, 1.283, -6.331], [-2.541, 1.272, -6.316], [-0.003, 3.83, -6.307], [-2.551, 3.843, -6.31], [-2.549, 6.393, -6.306], [-3.832, 3.837, -5.408], [-1.265, 1.275, -5.412], [-1.272, 6.389, -5.404], [1.285, 3.83, -5.4], [-1.272, 3.838, -5.401], [1.284, 5.11, -4.514], [-3.829, 2.557, -4.517], [-1.272, 2.555, -4.516], [-3.834, 5.109, -4.508], [-1.28, 5.113, -4.509], [0.005, 5.11, -3.609], [-2.55, 2.556, -3.61], [-2.554, 5.109, -3.603], [0.005, 0.002, -3.607], [0.001, 2.554, -3.602], [0.0, 6.387, -2.71], [-2.555, 3.832, -2.71], [-2.555, 6.387, -2.71], [0.0, 1.278, -2.71], [0.0, 3.832, -2.71], [1.278, 3.832, -1.807], [-1.278, 1.278, -1.807], [-1.278, 3.832, -1.807], [-1.278, 6.387, -1.807], [-3.832, 3.832, -1.807], [1.278, 5.11, -0.903], [-1.278, 2.555, -0.903], [-1.278, 5.11, -0.903], [-3.832, 2.555, -0.903], [-3.832, 5.11, -0.903], [-2.555, 5.11, 0.0], [0.0, 0.0, 0.0], [0.0, 2.555, 0.0], [0.0, 5.11, 0.0], [-2.555, 2.555, 0.0], [-2.555, 6.387, 0.903], [0.0, 1.278, 0.903], [0.0, 3.832, 0.903], [0.0, 6.387, 0.903], [-2.555, 3.832, 0.903], [-1.278, 3.832, 1.807], [-1.278, 6.387, 1.807], [-3.832, 3.832, 1.807], [1.278, 3.832, 1.807], [-1.278, 1.278, 1.807], [-1.278, 5.11, 2.71], [-3.832, 2.555, 2.71], [-3.832, 5.11, 2.71], [1.278, 5.11, 2.71], [-1.278, 2.555, 2.71], [-0.001, 2.557, 3.599], [-0.002, 5.113, 3.602], [-2.556, 2.557, 3.605], [-2.55, 5.107, 3.6], [0.004, -0.007, 3.6], [-0.01, 3.834, 4.508], [-2.55, 6.384, 4.506], [0.004, 1.279, 4.503], [-2.555, 3.825, 4.515], [-2.556, 1.284, 4.52], [1.26, 3.83, 5.371], [-3.824, 3.833, 5.387], [-1.257, 6.348, 5.415], [-1.28, 1.26, 5.4], [-1.282, 3.865, 5.418], [1.303, 5.113, 6.265], [1.262, 2.544, 6.305], [-1.334, 5.128, 6.306], [-1.249, 2.53, 6.361], [-3.813, 2.605, 6.379], [-2.596, 7.398, 6.959], [0.029, 2.512, 7.167], [-2.553, 5.136, 7.229], [-2.441, 2.682, 7.308], [-0.079, 4.929, 8.078], [-2.646, 6.501, 8.078], [-2.381, 3.953, 8.19], [0.104, 2.548, 8.575], [-4.157, 3.044, 8.877], [-3.185, 5.618, 9.926], [-1.412, 2.561, 10.054], [-0.212, 5.066, 10.923], [-4.114, 3.55, 11.406], [1.578, 5.537, 12.658], [-2.118, 4.312, 12.626], [0.342, 3.044, 13.196], [-0.883, 6.764, 13.275], [1.643, 5.531, 15.495], [-2.15, 4.26, 15.539], [0.363, 2.949, 16.054], [-0.868, 6.841, 16.127]]}, "structure_relaxed_in_r2scan": {"lattice_angstrom": [[2.555, 5.11, 0.0], [-5.11, 2.555, 0.0], [-2.76, 1.017, 30.661]], "species": ["Ga", "Ga", "Sc", "Sc", "Sc", "N", "N", "N", "Sc", "B", "B", "B", "B", "N", "N", "N", "N", "N", "B", "B", "B", "B", "B", "N", "N", "N", "N", "N", "B", "B", "B", "B", "B", "N", "N", "N", "N", "N", "B", "B", "B", "B", "B", "N", "N", "N", "N", "N", "B", "B", "B", "B", "B", "N", "N", "N", "N", "N", "B", "B", "B", "B", "B", "N", "N", "N", "N", "N", "B", "B", "B", "B", "B", "N", "N", "N", "N", "N", "B", "B", "B", "B", "B", "N", "N", "N", "N", "N", "B", "B", "B", "B", "B", "N", "N", "N", "N", "N", "B", "B", "B", "B", "Sc", "N", "N", "N", "Sc", "Sc", "Sc", "Ga", "Ga", "Ga", "Ga", "Sc", "Sc", "Sc", "Sc", "Ga", "Ga"], "cartesian_positions_angstrom": [[-0.144, 5.246, -13.248], [-3.903, 3.936, -13.018], [-2.953, 6.888, -11.71], [-1.284, 2.632, -11.886], [-0.355, 5.28, -10.622], [-0.947, 1.099, -10.468], [0.905, 3.548, -10.305], [-1.911, 3.85, -10.288], [-3.993, 3.903, -9.92], [-1.535, 1.259, -9.062], [-1.474, 3.799, -8.953], [1.242, 3.783, -8.949], [-1.026, 6.477, -8.912], [-1.293, 2.543, -8.166], [1.266, 5.095, -8.157], [-1.269, 5.084, -8.151], [-3.824, 2.528, -8.089], [1.287, 2.601, -8.089], [-5.088, 2.55, -7.244], [0.014, 2.542, -7.24], [-2.586, 5.114, -7.218], [-2.584, 2.57, -7.208], [0.005, 5.08, -7.204], [-0.007, 1.27, -6.335], [-2.542, 1.266, -6.319], [-0.016, 3.821, -6.311], [-2.555, 3.836, -6.31], [-2.551, 6.383, -6.309], [-3.84, 3.829, -5.422], [-1.273, 1.268, -5.418], [-1.272, 6.387, -5.42], [1.276, 3.829, -5.418], [-1.284, 3.834, -5.409], [1.279, 5.102, -4.508], [-3.829, 2.552, -4.514], [-1.277, 2.55, -4.515], [-3.835, 5.106, -4.517], [-1.281, 5.113, -4.511], [-0.003, 5.111, -3.613], [-2.552, 2.555, -3.614], [-2.558, 5.11, -3.613], [0.004, -0.0, -3.614], [0.0, 2.554, -3.615], [0.0, 6.387, -2.71], [-2.555, 3.832, -2.71], [-2.555, 6.387, -2.71], [0.0, 1.278, -2.71], [0.0, 3.832, -2.71], [1.278, 3.832, -1.807], [-1.278, 1.278, -1.807], [-1.278, 3.832, -1.807], [-1.278, 6.387, -1.807], [-3.832, 3.832, -1.807], [1.278, 5.11, -0.903], [-1.278, 2.555, -0.903], [-1.278, 5.11, -0.903], [-3.832, 2.555, -0.903], [-3.832, 5.11, -0.903], [-2.555, 5.11, 0.0], [0.0, 0.0, 0.0], [0.0, 2.555, 0.0], [0.0, 5.11, 0.0], [-2.555, 2.555, 0.0], [-2.555, 6.387, 0.903], [0.0, 1.278, 0.903], [0.0, 3.832, 0.903], [0.0, 6.387, 0.903], [-2.555, 3.832, 0.903], [-1.278, 3.832, 1.807], [-1.278, 6.387, 1.807], [-3.832, 3.832, 1.807], [1.278, 3.832, 1.807], [-1.278, 1.278, 1.807], [-1.278, 5.11, 2.71], [-3.832, 2.555, 2.71], [-3.832, 5.11, 2.71], [1.278, 5.11, 2.71], [-1.278, 2.555, 2.71], [-0.002, 2.556, 3.61], [-0.0, 5.11, 3.609], [-2.554, 2.554, 3.613], [-2.552, 5.108, 3.608], [0.0, 0.002, 3.606], [-0.008, 3.837, 4.519], [-2.554, 6.391, 4.503], [0.005, 1.28, 4.512], [-2.55, 3.824, 4.515], [-2.546, 1.278, 4.523], [1.258, 3.832, 5.396], [-3.822, 3.836, 5.402], [-1.256, 6.35, 5.414], [-1.271, 1.261, 5.427], [-1.279, 3.855, 5.439], [1.308, 5.114, 6.299], [1.269, 2.548, 6.316], [-1.344, 5.127, 6.289], [-1.245, 2.54, 6.371], [-3.803, 2.602, 6.359], [-2.568, 7.39, 6.96], [0.039, 2.497, 7.166], [-2.56, 5.12, 7.233], [-2.43, 2.627, 7.356], [-0.177, 5.04, 8.071], [-2.575, 6.488, 8.083], [-2.364, 3.945, 8.197], [0.102, 2.461, 8.56], [-4.091, 2.983, 8.964], [-3.211, 5.632, 9.93], [-1.358, 2.566, 10.058], [-0.265, 5.118, 10.905], [-4.198, 3.688, 11.451], [1.516, 5.606, 12.67], [-2.204, 4.425, 12.648], [0.261, 3.139, 13.223], [-0.919, 6.818, 13.222], [1.53, 5.611, 15.516], [-2.186, 4.293, 15.517], [0.32, 2.946, 16.039], [-0.943, 6.933, 16.038]]}}], "notes_on_the_results": {"notes": ["in cells 1 and 2 one or more of the contact's atoms have at least four N neighbours, as in their nitride, which the mixed layer's thickness can miss; the barrier is that of this reacted interface", "in cells 1 and 2 the two interfaces together hold much more N than the semiconductor's formula gives, as the search could add and remove atoms; a real contact with less N to draw on could have another barrier", "the search could add or remove atoms at the chemical potentials given, as if from a reservoir, and the interface energy includes what that gained; had the two crystals been their only source, with pure elements left over, the same cells would give 3.12 J/m², or less if those elements reacted in turn"]}, "run_times": ["structure search with the learned potential PET-MAD, 3 runs (119 to 139 atoms): 684 to 703 s each on 16 vCPUs (AMD EPYC, Intel Xeon).", "r²SCAN relaxation in our DFT code, 2 runs (119 to 138 atoms): 90 to 237 s each on 16 vCPUs (AMD EPYC).", "r²SCAN single point in our DFT code (138 atoms): 226 s on 16 vCPUs (AMD EPYC).", "r²SCAN single point in our DFT code (119 atoms): 125 s on 16 vCPUs (AMD EPYC)."]}